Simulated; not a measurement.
{"film": "amorphous SiOₓ with x = 1.5", "guest": "Nb", "method": "Plane-wave PAW DFT in our DFT code, at Γ, in fixed periodic cells with one added atom of the guest. Many starts were proposed by a learned potential, and r²SCAN found every structure here, with a cutoff of 330 eV, coarse grids and a held total spin. Energies are single points at those structures, with a free spin and the program's search for lower electronic states, in r²SCAN, r²SCAN+rVV10 and PBEsol at 570 eV, and in HSE06 and DD-PBE0 at 510 eV. (The cutoffs are smooth, and the program's warnings quote their upper ends, 10% higher.) Another method may prefer another site, spin or path than r²SCAN's. DD-PBE0 is PBE0 with 1/ε∞ of exact exchange, here 0.39. A full shell with a wide gap was tested for a magnetic state only in r²SCAN. There is no spin–orbit coupling, and no thermal or zero-point term. A cell's highest filled and lowest empty Kohn–Sham levels are given where they lie at the guest, shifted for its images, which can put them outside the gap.", "cells": "The film is modelled by 5 periodic cells, with no surface, which were chosen from 12 for a low energy and a wide gap. Each was built from chosen groups, with no dangling bond, by Wooten, Winer and Weaire's bond switching on our own rough springs, at a chosen 2.2 g/cm³, so its chemistry is assumed, and a deposited film has more defects. The learned potential PET-MAD-S 1.6 then relaxed each, with or without a brief anneal, and kept whichever of 60 or more local disturbances lowered it, and r²SCAN+rVV10 relaxed it to zero stress. This record uses 2 of them.", "check_against_measurements": "We found no measured energy of solution or charge level to check these against. Ten ions' bonds in silica, two silicate glasses and As₂Se₃ were a mean of 3.7% from those in X-ray absorption, and mostly too long, which missed our mark of 3%. The measured ions have compensating charges nearby, which these lack, and six are in a glass of another composition.", "known_errors": "Cells scatter by a median 0.14 eV, and in 10 trials another seed's first search moved the stablest energy by a mean of 0.15 eV (each about 6% of a typical one), and at worst by 0.65 eV. In cells four times as large, 9 energies at charge +1 moved by a mean of 0.02 eV (about 1%), 16 at +2 by 0.10 eV (2%), and 10 at higher charges by 0.25 eV (5%), and at worst by 0.53 eV. About a tenth of charged sites have a potential that is centred away from the guest, and can be further off. VASP's r²SCAN, at the same structures, differed from 21 energies of solution by a mean of 0.04 eV (1.5%). A search twice as hard found a site over 0.1 eV lower for 16 of 81 charges, and ended that much higher for 3. Real films have rarer and deeper sites, and other defects, than a few small cells do, and their density may differ.", "film_alone": {"atoms_in_a_cell": {"Si": 44, "O": 66}, "density_g_per_cm3": 2.22, "r²SCAN_permittivity_at_Γ_as_a_median_of_three_cells": {"static": 4.45, "optical": 2.58}, "gap_at_Γ_eV": {"r²SCAN": 3.25, "r²SCAN+rVV10": 3.2, "PBEsol": 2.83, "HSE06": 4.02, "DD-PBE0": 5.84}}, "definitions": "An energy of solution is that of moving one atom from its own crystal (bcc Nb, relaxed in each semilocal method on a dense mesh), or from the vacuum, to the lowest site found in a cell. Any electrons go to or from the middle of that method's gap. A real contact sets another Fermi level, and each eV higher adds the charge × 1 eV, so a negative energy needn't mean that the metal dissolves. A charge is the whole cell's, and needn't be the guest's oxidation state. Its images are corrected by Kumagai and Oba's scheme. Charges from 0 to +3 were tried. A learned potential relaxed over 100 starts in a cell, in its voids and its bonds, and at each charge r²SCAN relaxed the lowest few and some others. The guest replaces no atom, so a slow reaction with the film could end lower. A charge has values only if r²SCAN leaves no loose electron, hole or spin in the film in at least half of the cells, though the film's own bonds may take up or give a pair of electrons. A level under 0 or over the gap lies in a band. Two of the film's atoms count as bonded up to 0.33 Å over their covalent radii's sum, unless both are Si, Ge, B or P and they share two or more N, O or C neighbours. A bond is listed as broken or made only if their distance also changes by over 0.5 Å, and a metal's contacts with metals, Si or Ge aren't listed.", "stablest_charge_at_mid-gap": {"r²SCAN": "0", "r²SCAN+rVV10": "0", "PBEsol": "0", "HSE06": "0", "DD-PBE0": "0"}, "its_mean_energy_of_solution_eV": {"from_its_crystal": {"r²SCAN": 2.87, "r²SCAN+rVV10": 2.78, "PBEsol": 3.04}, "from_the_free_atom": {"r²SCAN": -3.55, "r²SCAN+rVV10": -3.98, "PBEsol": -4.66, "HSE06": -3.02, "DD-PBE0": -2.54}}, "references'_moments_μB": {"the_free_atom": 5.0}, "mean_charge_levels_over_the_valence_edge_eV": {"r²SCAN": {"+3/+2": -1.03, "+2/+1": -0.05, "+1/0": 0.99}, "r²SCAN+rVV10": {"+3/+2": -1.01, "+2/+1": -0.08, "+1/0": 0.99}, "PBEsol": {"+3/+2": -0.93, "+2/+1": -0.73, "+1/0": 0.97}, "HSE06": {"+3/+2": -0.59, "+2/+1": 0.7, "+1/0": 1.42}, "DD-PBE0": {"+3/+2": 0.27, "+2/+1": 2.2, "+1/0": 2.31}}, "methods_agree_on": {"the_stablest_charge": true, "the_sign_from_its_crystal": true, "the_sign_from_the_free_atom": true}, "by_charge": {"0": {"mean_from_its_crystal_eV": {"r²SCAN": 2.87, "r²SCAN+rVV10": 2.78, "PBEsol": 3.04}, "mean_from_the_free_atom_eV": {"r²SCAN": -3.55, "r²SCAN+rVV10": -3.98, "PBEsol": -4.66, "HSE06": -3.02, "DD-PBE0": -2.54}, "r²SCAN_lowest_sites": {"cell 1": {"from_its_crystal_eV": 2.78, "film's_bonds_changed": {"broken": {"Si–O": 2}}, "neighbours_Å": "O 1.69, O 2.32, Si 2.62, Si 2.62, O 2.64", "cell's_moment_μB": 1.0, "guest's_Hirshfeld_moment_μB": 0.75, "highest_filled_level": {"over_the_film's_valence_edge_eV": 1.33, "share_on_the_guest": 0.61}, "lowest_empty_level": {"over_the_film's_valence_edge_eV": 2.85, "share_on_the_guest": 0.43}, "atoms_within_3.6_Å_of_the_guest_xyz": "O -0.15 -1.17 1.22; O -1.13 1.62 1.22; Si 2.35 1.01 0.57; Si 1.91 -1.24 -1.30; O -1.25 -1.73 -1.54; Si 0.13 -2.18 -2.40; O -0.88 2.56 -1.80; Si -0.12 2.39 2.36; O -3.18 -1.40 0.16; Si -2.82 1.72 1.11; Si -2.43 -2.53 -0.69"}, "cell 2": {"from_its_crystal_eV": 2.95, "film's_bonds_changed": {"broken": {"Si–O": 3}, "made": {"Si–Si": 1}}, "neighbours_Å": "O 1.72, O 1.92, O 2.25, O 2.61, Si 2.63, Si 3.08", "cell's_moment_μB": 1.0, "guest's_Hirshfeld_moment_μB": 0.67, "highest_filled_level": {"over_the_film's_valence_edge_eV": 0.93, "share_on_the_guest": 0.55}, "lowest_empty_level": {"over_the_film's_valence_edge_eV": 2.48, "share_on_the_guest": 0.46}, "atoms_within_3.6_Å_of_the_guest_xyz": "O -0.97 1.32 0.53; O 1.53 -0.37 1.10; O 0.40 -0.65 -2.12; O 1.34 1.63 -1.54; Si -1.42 -1.80 1.30; O -2.70 -0.36 -1.10; Si -0.16 -2.27 -1.96; Si -2.24 -1.95 -0.80; Si 1.69 0.32 2.57; Si 1.08 0.69 -2.86; O 0.96 -2.97 -0.97; O 1.52 3.03 0.64; Si 1.15 3.15 -0.92; O 0.43 0.07 3.55"}}}, "+1": {"mean_from_its_crystal_eV": {"r²SCAN": 3.5, "r²SCAN+rVV10": 3.39, "PBEsol": 3.49}, "mean_from_the_free_atom_eV": {"r²SCAN": -2.92, "r²SCAN+rVV10": -3.37, "PBEsol": -4.22, "HSE06": -2.43, "DD-PBE0": -1.93}, "r²SCAN_lowest_sites": {"cell 1": {"from_its_crystal_eV": 3.37, "charge_correction_in_that_eV": 0.4, "film's_bonds_changed": {"broken": {"Si–O": 2}}, "neighbours_Å": "O 1.67, O 2.25, O 2.34, Si 2.73, Si 2.76, O 2.82", "cell's_moment_μB": 0, "highest_filled_level": {"over_the_film's_valence_edge_eV": -0.21, "share_on_the_guest": 0.28}, "lowest_empty_level": {"over_the_film's_valence_edge_eV": 1.22, "share_on_the_guest": 0.6}, "atoms_within_3.6_Å_of_the_guest_xyz": "O 0.25 -1.06 1.27; O -0.90 1.70 1.17; O -0.87 -1.56 -1.51; Si 2.16 -1.05 -1.30; Si 2.50 1.08 0.47; O -2.62 -1.02 0.15; Si -2.12 -2.33 -0.69; Si 0.46 -2.05 -2.46; O -0.67 2.70 -1.82; Si -2.62 1.92 1.11; Si 0.10 2.52 2.33"}, "cell 2": {"from_its_crystal_eV": 3.63, "charge_correction_in_that_eV": 0.37, "film's_bonds_changed": {"broken": {"Si–O": 3}, "made": {"Si–Si": 1}}, "neighbours_Å": "O 1.70, O 1.86, O 2.25, O 2.31, O 2.62, Si 2.66", "cell's_moment_μB": 0, "lowest_empty_level": {"over_the_film's_valence_edge_eV": 0.7, "share_on_the_guest": 0.57}, "atoms_within_3.6_Å_of_the_guest_xyz": "O -0.60 1.43 0.70; O 1.52 -0.38 1.01; O 0.63 -0.73 -2.03; O -2.10 -0.37 -0.88; O 1.54 1.53 -1.47; Si -1.21 -1.90 1.41; Si -1.94 -2.10 -0.71; Si 0.16 -2.40 -1.93; Si 1.89 0.26 2.50; Si 1.38 0.58 -2.79; Si -3.29 0.72 -0.25; O 1.26 -3.11 -0.95; Si 1.41 3.09 -0.92; O 1.79 3.03 0.63; O 0.68 0.01 3.53"}}}, "+2": {"mean_from_its_crystal_eV": {"r²SCAN": 5.17, "r²SCAN+rVV10": 5.07, "PBEsol": 5.63}, "mean_from_the_free_atom_eV": {"r²SCAN": -1.25, "r²SCAN+rVV10": -1.69, "PBEsol": -2.08, "HSE06": -1.12, "DD-PBE0": -1.22}, "r²SCAN_lowest_sites": {"cell 1": {"from_its_crystal_eV": 4.87, "charge_correction_in_that_eV": 1.42, "film's_bonds_changed": "none", "neighbours_Å": "O 2.21, O 2.25, O 2.26, O 2.27, O 2.40", "cell's_moment_μB": 3.0, "guest's_Hirshfeld_moment_μB": 2.22, "highest_filled_level": {"over_the_film's_valence_edge_eV": -0.83, "share_on_the_guest": 0.7}, "lowest_empty_level": {"over_the_film's_valence_edge_eV": 0.3, "share_on_the_guest": 0.58}, "atoms_within_3.6_Å_of_the_guest_xyz": "O -0.57 1.63 1.39; O -1.79 -0.85 -1.07; O 1.50 1.45 -0.87; O 1.58 -1.57 -0.42; O -0.87 -1.55 1.62; Si 1.25 -1.44 -2.09; Si 0.43 1.18 2.72; Si 0.33 -1.16 2.75; Si -1.10 -1.59 -2.45; Si 2.17 0.74 -2.30; Si 2.68 -1.77 0.88; O 1.69 -1.87 2.19; Si -1.51 2.90 0.75; O -0.85 3.24 -0.73; Si 2.36 2.69 0.05"}, "cell 2": {"from_its_crystal_eV": 5.48, "charge_correction_in_that_eV": 1.4, "film's_bonds_changed": "none", "neighbours_Å": "O 2.19, O 2.23, O 2.24, O 2.30, O 2.34", "cell's_moment_μB": 3.0, "guest's_Hirshfeld_moment_μB": 2.3, "highest_filled_level": {"over_the_film's_valence_edge_eV": -0.99, "share_on_the_guest": 0.74}, "atoms_within_3.6_Å_of_the_guest_xyz": "O -1.39 0.58 1.59; O -0.45 1.02 -1.93; O -0.89 -1.76 1.06; O 1.10 1.95 0.49; O 1.64 -0.21 -1.65; Si -2.11 1.86 0.68; Si -2.04 -0.89 1.94; Si -2.10 1.31 -1.66; Si 0.91 0.72 -2.86; Si 2.90 -0.82 -0.76; O 3.08 0.24 0.44; Si -0.14 3.13 0.65; O 2.43 -2.22 -0.15; Si 2.68 1.69 1.04; O -2.79 -0.11 -2.04"}}}, "+3": {"mean_from_its_crystal_eV": {"r²SCAN": 7.83, "r²SCAN+rVV10": 7.68, "PBEsol": 7.97}, "mean_from_the_free_atom_eV": {"r²SCAN": 1.41, "r²SCAN+rVV10": 0.92, "PBEsol": 0.27, "HSE06": 1.48, "DD-PBE0": 1.44}, "r²SCAN_lowest_sites": {"cell 1": {"from_its_crystal_eV": 7.57, "charge_correction_in_that_eV": 3.11, "film's_bonds_changed": "none", "neighbours_Å": "O 2.09, O 2.10, O 2.14, O 2.30, O 2.31", "cell's_moment_μB": 2.0, "guest's_Hirshfeld_moment_μB": 1.52, "lowest_empty_level": {"over_the_film's_valence_edge_eV": -1.24, "share_on_the_guest": 0.61}, "atoms_within_3.6_Å_of_the_guest_xyz": "O -0.33 1.62 1.29; O -1.71 -0.73 -0.98; O 1.66 -1.32 -0.31; O 1.56 1.49 -0.81; O -0.75 -1.47 1.62; Si 1.39 -1.30 -2.04; Si -1.01 -1.47 -2.40; Si 0.44 -1.09 2.80; Si 0.60 1.24 2.75; Si 2.29 0.86 -2.25; Si -1.36 2.96 0.75; O 1.80 -1.80 2.24; Si 2.81 -1.65 0.97; O -0.76 3.30 -0.73"}, "cell 2": {"from_its_crystal_eV": 8.08, "charge_correction_in_that_eV": 3.13, "film's_bonds_changed": "none", "neighbours_Å": "O 2.18, O 2.21, O 2.27, O 2.28, O 2.30, O 2.31, O 2.38", "cell's_moment_μB": 2.0, "guest's_Hirshfeld_moment_μB": 1.65, "lowest_empty_level": {"over_the_film's_valence_edge_eV": -1.08, "share_on_the_guest": 0.63}, "atoms_within_3.6_Å_of_the_guest_xyz": "O 1.61 1.34 -0.61; O 0.27 0.00 -2.20; O 1.76 0.02 1.43; O -1.54 1.64 -0.39; O 0.93 -1.93 -0.83; O -2.07 -0.77 -0.69; O -0.49 0.02 2.33; Si -2.83 0.61 -0.12; Si 0.38 -1.65 -2.41; Si 1.39 1.28 -2.32; Si 2.79 1.11 0.61; Si 1.06 -0.28 2.94; O -2.94 0.37 1.45; Si -2.15 -0.22 2.76; O -1.09 -2.21 -2.62"}}}}, "doubts": ["Some of these results are doubtful; see the notes after them."], "notes_on_the_results": {"doubts": ["No lower charge than the stablest was tried."]}, "run_times": ["the guest's starting places, by geometry alone, 2 runs: 16 to 18 s each on 4 vCPUs (AMD EPYC 9755).", "relaxations with a learned potential, and not DFT, 16 runs (111 atoms): 5 to 19 s each on one shared H100.", "relaxations at each charge, in r²SCAN at the searches' cutoff, in our DFT code, 2 runs (111 atoms): 209 to 244 s each on one H100.", "single points in r²SCAN, then r²SCAN+rVV10, then PBEsol, with the search for lower states, in our DFT code, 10 runs (110 to 111 atoms): 56 to 349 s each on 8 vCPUs (AMD EPYC, AMD EPYC 9755).", "single points in HSE06, then DD-PBE0, with the search for lower states, in our DFT code, 2 runs (110 atoms): 13 to 14 s each on one H200.", "single points in HSE06, then DD-PBE0, with the search for lower states, in our DFT code, 8 runs (111 atoms): 34 to 44 s each on one H100.", "relaxations of the film with the guest taken out, in r²SCAN at the searches' cutoff, in our DFT code, 2 runs (110 atoms): 509 to 546 s each on 4 vCPUs (AMD EPYC 9755).", "relaxations at each charge, in r²SCAN at the searches' cutoff, in our DFT code (111 atoms): 1,281 s on 4 vCPUs (AMD EPYC 9755).", "single points in r²SCAN, with the search for lower states, in our DFT code (110 atoms): 120 s on 8 vCPUs (AMD EPYC 9755).", "the free atom in r²SCAN, in our DFT code (1 atoms): 62 s on 8 vCPUs (AMD EPYC).", "the free atom in r²SCAN+rVV10, in our DFT code (1 atoms): 88 s on 8 vCPUs (AMD EPYC).", "the free atom in PBEsol, in our DFT code (1 atoms): 135 s on 8 vCPUs (AMD EPYC).", "the free atom in HSE06, in our DFT code (1 atoms): 79 s on 8 vCPUs (AMD EPYC).", "the free atom in DD-PBE0, in our DFT code (1 atoms): 150 s on 8 vCPUs (AMD EPYC 9755).", "the guest's own crystal, relaxed in r²SCAN, in our DFT code (1 atoms): 11 s on 8 vCPUs (AMD EPYC).", "the guest's own crystal, relaxed in r²SCAN+rVV10, in our DFT code (1 atoms): 13 s on 8 vCPUs (AMD EPYC).", "the guest's own crystal, relaxed in PBEsol, in our DFT code (1 atoms): 10 s on 8 vCPUs (AMD EPYC)."]}